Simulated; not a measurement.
{"formula": "VB2", "space_group": "P6/mmm", "property": "relaxed structure and ground state", "method": {"name": "AM05", "program": "VASP 6.6.1", "in_general": "The crystal is relaxed with density functional theory in VASP, a plane-wave PAW code, using AM05, a GGA functional, with spin. DFT starts from a learned potential's guess (PET-MAD or PET-OMat) where that lies near the starting structure, and from the starting structure too where the guess goes far. A few collinear magnetic orders are tried wherever a moment survives, and the relaxation keeps the starting symmetry unless such an order lowers it. All this is at 0 K, for perfectly ordered crystals, without zero-point energy, spin–orbit coupling, a Hubbard U or long-range dispersion forces. VASP gives the energies, forces and stresses, and our own optimiser moves the atoms and the cell, with the stress corrected for the finite cutoff."}, "structure": {"cell": {"a": 2.98, "c": 2.976}, "sites": [["V", "1a", 0, 0, 0], ["B", "2d", "1/3", "2/3", 0.5]], "relaxed_in": "AM05", "starting_structure": "a measured one from the Crystallography Open Database", "before_relaxation": {"space_group": "P6/mmm", "cell": {"a": 2.998, "c": 3.056}, "sites": [["V", "1a", 0, 0, 0], ["B", "2d", "1/3", "2/3", 0.5]]}}, "values": {"volume_Å3_per_atom": 7.63, "density_g_per_cm3": 5.26, "formation_energy_eV_per_atom": -0.816, "band_gap_eV": 0.0, "magnetic_order": "none"}, "measured": ["Measured at 295 K: a = 2.998 Å and c = 3.056 Å (Terlan et al., Acta Crystallographica B, 2015; COD 2107290). The relaxed volume is 3.8% smaller."], "notes_on_the_results": {"notes": ["Relaxed VB₂: space group P6/mmm, 3 atoms in the primitive cell, 7.63 Å³ per atom, 5.26 g/cm³", "Neighbours: V has 12 B at 2.27 Å and 8 V at 2.98 Å. B has 3 B at 1.72 Å and 6 V at 2.27 Å.", "Formation energy: −0.816 eV per atom, from bcc V (space group Im-3m) and α-rhombohedral B (space group R-3m).", "Magnetism: no moments. No lower state came from starting with parallel spins.", "Band gap (AM05): none, so it is a metal. The density of states at the Fermi level, averaged over about 0.1 eV, is 0.40 per eV per atom."]}, "run_times": {"this_calculation": ["VASP, AM05 single point, 3 runs (3 atoms, light settings): from 10 s (11×11×11 k-mesh) to 13 s (6×6×6 k-mesh, spin-polarised) on 16 vCPUs (AMD EPYC), summing to 35 s.", "The learned potential PET-OMat, finite-difference Hessian to precondition DFT's relaxation, 2 runs (3 atoms): 10 to 11 s each on 4 vCPUs (AMD EPYC).", "VASP, AM05 relaxation, 2 runs (3 atoms, 3 steps): 30 s (10×10×10 k-mesh) and 45 s (18×18×18 k-mesh) on 16 vCPUs (AMD EPYC).", "VASP, AM05 single point with band energies (3 atoms, 13×13×13 k-mesh, bands at 360 k-points): 14 s on 16 vCPUs (Intel Xeon).", "Together these used 34 vCPU-minutes."]}}